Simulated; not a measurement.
{"formula": "Fe3P", "space_group": "I-4", "property": "relaxed structure and ground state", "method": {"name": "r²SCAN+D4", "program": "dft", "in_general": "The crystal is relaxed with density functional theory in a plane-wave PAW code, using r²SCAN+D4, with spin. That is r²SCAN, a meta-GGA functional, with the D4 correction for dispersion forces. DFT starts from a learned potential's guess (PET-MAD or PET-OMat) where that lies near the starting structure, and from the starting structure too where the guess goes far. A few collinear magnetic orders are tried wherever a moment survives, and the relaxation keeps the starting symmetry unless such an order lowers it. All this is at 0 K, for perfectly ordered crystals, without zero-point energy, spin–orbit coupling or a Hubbard U. D4 adds an attraction between pairs of atoms, whose strength goes by their elements, their numbers of neighbours and their estimated charges, and a term for triples. For many elements the pairs' strength can change abruptly with the number of neighbours, which put steps of up to 40 meV per atom in the energies of their measured crystals as we scaled the cells. Such steps turned up with Be, Na, Mg, K, Ca, Cr, Mn, Fe, Co, Ni, Rb, Sr, Tc, Ru, Pd, In, Sn, Cs, Ba, Eu, Re, Os, Tl and Pb, though seldom with some of them. Smaller ones, of up to about 7 meV per atom, also turned up with some of the other elements, most often Mo and W.", "caveats": ["In our tests, without D4, r²SCAN made most magnetic metals' net moments too large, a few by over half. A weak moment can be several times too large, and even a large one may not be real.", "r²SCAN puts the magnetic metals Cr, Fe and Co too low in energy beside many of their compounds, so one that has been made can seem unstable, most of all where that element is among its competing phases. In our tests, the formation energies of CoSb, Co₂P, Zr₂Co, HfCo₂, FeGe, FeSi and Cr₃Si lay about 0.1 to 0.2 eV per atom above measured ones, but those of Pt's alloys with Cr or Fe (CrPt₃, FePt, FePt₃ and Fe₃Pt) lay about as far below."]}, "notes": ["r²SCAN puts the magnetic metals Cr, Fe and Co too low in energy beside many of their compounds, so one that has been made can seem unstable, most of all where that element is among its competing phases. In our tests, the formation energies of CoSb, Co₂P, Zr₂Co, HfCo₂, FeGe, FeSi and Cr₃Si lay about 0.1 to 0.2 eV per atom above measured ones, but those of Pt's alloys with Cr or Fe (CrPt₃, FePt, FePt₃ and Fe₃Pt) lay about as far below.", "In our tests, without D4, r²SCAN made most magnetic metals' net moments too large, a few by over half. A weak moment can be several times too large, and even a large one may not be real.", "The dispersion term of r²SCAN+D4 can change abruptly with an atom's number of neighbours. As we scaled measured crystals' cells, this put steps of up to 39 meV per atom in the energies of some with Fe. We didn't check this crystal or its elements' references for such a step. One could make its cell and energy wrong."], "structure": {"cell": {"a": 9.085, "c": 4.362}, "sites": [["Fe", "8g", 0.0124, 0.1419, 0.2466], ["Fe", "8g", 0.0854, 0.5991, 0.0124], ["Fe", "8g", 0.1859, 0.7124, 0.49], ["P", "8g", 0.0252, 0.2087, 0.7448]], "relaxed_in": "r²SCAN+D4", "starting_structure": "a calculated one from the Materials Project", "before_relaxation": {"space_group": "I-4", "cell": {"a": 9.099, "c": 4.389}, "sites": [["Fe", "8g", 0.0269, 0.1384, 0.2481], ["Fe", "8g", 0.0817, 0.6032, 0.0112], ["Fe", "8g", 0.1709, 0.717, 0.4893], ["P", "8g", 0.0425, 0.2062, 0.7467]]}}, "values": {"volume_Å3_per_atom": 11.25, "density_g_per_cm3": 7.32, "formation_energy_eV_per_atom": -0.286, "band_gap_eV": 0.0, "magnetic_order": "ferromagnetic", "net_spin_moment_μB_per_formula_unit": 6.91, "largest_atomic_spin_moment_μB": 2.64}, "notes_on_the_results": {"notes": ["Relaxed Fe₃P: space group I-4, 16 atoms in the primitive cell, 11.25 Å³ per atom, 7.32 g/cm³", "Neighbours: Fe1 has 4 P (1 at 2.26, 2 at 2.27 and 1 at 2.34 Å) and 10 Fe at 2.47 to 2.87 Å. Fe2 has 2 P at 2.28 and 2.33 Å and 12 Fe at 2.38 to 2.84 Å. Fe3 has 3 P (1 at 2.27, 1 at 2.33 and 1 at 2.60 Å) and 10 Fe at 2.47 to 2.83 Å [1 more P at 3.26 Å]. P has 9 Fe at 2.26 to 2.60 Å.", "Formation energy: −0.286 eV per atom, from ferromagnetic bcc Fe (space group Im-3m) and black P (space group Cmce; measured enthalpies usually start from red P or else from white P, which lies higher).", "Magnetism: ferromagnetic, with a net moment of 6.91 μB per formula unit (μ₀M = 1.789 T). The moments within atomic spheres, whose radii are about 0.4 of each atom's shortest bond and so grow with it, are Fe1 1.97, Fe2 2.64, Fe3 2.59, P −0.08 μB.", "This is the lowest state found from 24 collinear starts. On the structure relaxed from parallel spins, rougher runs with fewer k-points give the states these energies in meV per Fe, by the share of pairs that are opposed: parallel, 0; none of Fe2–Fe2 at 2.38 Å, none of Fe1–Fe3 at 2.47 Å, none of Fe2–Fe3 at 2.50 Å, all of Fe3–Fe3 at 2.57 Å and none of Fe1–Fe3 at 2.61 Å, +96; none of Fe2–Fe2 at 2.38 Å, all of Fe1–Fe3 at 2.47 Å, none of Fe2–Fe3 at 2.50 Å, none of Fe3–Fe3 at 2.57 Å and all of Fe1–Fe3 at 2.61 Å, +132; all of Fe2–Fe2 at 2.38 Å, all of Fe1–Fe3 at 2.47 Å, all of Fe2–Fe3 at 2.50 Å, all of Fe3–Fe3 at 2.57 Å and half of Fe1–Fe3 at 2.61 Å, +295. With each relaxed and with the full k-points, the best other state lies 52 meV per Fe higher. The list leaves out further states, from +150 up.", "Band gap (r²SCAN+D4): none, so it is a metal. The density of states at the Fermi level, averaged over about 0.1 eV, is 0.50 per eV per atom. Its spin polarisation is 36%, in favour of the minority spin."]}, "run_times": {"this_calculation": ["r²SCAN+D4 single point, 2 runs (16 atoms): 21 s (180 k-points, light settings) and 31 s (48 k-points, spin-polarised) on 4 vCPUs (AMD EPYC).", "r²SCAN+D4 single point, 25 runs (spin-polarised): from 9 s (16 atoms, 160 k-points, light settings) to 88 s (32 atoms, 252 k-points) on 16 vCPUs, summing to 10 min.", "r²SCAN+D4 relaxation, 3 runs (spin-polarised): from 54 s (16 atoms, 320 k-points, 10 steps) to 2.4 min (32 atoms, 108 k-points, 10 steps) on 16 vCPUs, summing to 4.2 min.", "r²SCAN+D4 single point with band energies (16 atoms, 648 k-points, bands at 193 k-points, spin-polarised): 87 s on 16 vCPUs (Intel Xeon).", "Together these used 4.3 vCPU-hours."]}}